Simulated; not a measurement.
{"formula": "Y2ZrIn", "space_group": "P4/mmm", "property": "relaxed structure and formation energy", "method": {"name": "r²SCAN", "program": "dft", "known_error": "On alloys and other crystals with few anions or none in our tests, it missed measured formation enthalpies by 0.05 eV per atom and volumes by 1.5% on average. Its competing phases and elements may have used any of our builds. Put on one zero, their energies agreed within 0.13 meV per atom in nine of ten, but about one magnetic run in fifty ended in another state."}, "notes": ["A learned potential took the relaxation's first steps, and DFT finished it. No distortion of lower symmetry was looked for, except any that an order of spins or orbitals brings, so the crystal may be unstable against one.", "The hull is built from a list of measured and predicted phases of these elements, in the same method. Most of those were relaxed by a learned potential and then loosely by DFT, which in a few left the potential's cell as it was.", "In our tests the cohesive energies of 22 transition metals missed by 0.4 eV per atom on average, and a compound carries its elements' errors in proportion.", "The states at the Fermi level are averaged over about 0.1 eV.", "The formation energy is relative to hcp Y (ferromagnetic in r²SCAN, unlike the real metal; the moments lower that metal by about 40 meV per Y atom), ω-Zr (lower in r²SCAN than its usual form) and tetragonal In.", "Our list of phases has no other structure of this formula, so none was compared.", "r²SCAN can give a metal moments that are too large, or that the real one lacks, and can choose the wrong order."], "structure": {"cell": {"a": 4.781, "c": 4.695}, "sites": [["Y", "2e", 0, 0.5, 0.5], ["Zr", "1a", 0, 0, 0], ["In", "1c", 0.5, 0.5, 0]], "relaxed_in": "r²SCAN", "before_relaxation": {"source": "a calculated one from the Alexandria database", "space_group": "P4/mmm", "cell": {"a": 4.727, "c": 4.691}, "sites": [["Y", "2e", 0, 0.5, 0.5], ["Zr", "1a", 0, 0, 0], ["In", "1c", 0.5, 0.5, 0]]}}, "values": {"formation_energy_eV_per_atom": -0.255, "energy_above_hull_meV_per_atom": 116, "cohesive_energy_eV_per_atom": 4.34, "band_gap_eV": 0.0, "states_at_fermi_level_per_eV_per_atom": 0.66, "unenhanced_sommerfeld_coefficient_mJ_per_K2_per_mol_of_atoms": 1.56, "density_g_per_cm3": 5.94, "volume_Å3_per_atom": 26.83, "magnetic_order": "antiferromagnetic", "kind_of_order_is_decided_in_this_method": true, "net_moment_μB_per_formula_unit": 0.0, "dimensions_of_bonding": 3, "is_polar": false, "nearest_neighbours_Å": {"Y–In": 3.35, "Y–Zr": 3.35}, "neighbours": {"Y": "4 Zr at 3.35 Å, 4 In at 3.35 Å and 4 Y at 3.38 Å [cuboctahedron]", "Zr": "8 Y at 3.35 Å and 4 In at 3.38 Å [cuboctahedron]", "In": "8 Y at 3.35 Å and 4 Zr at 3.38 Å [cuboctahedron]"}, "lowest_mixture_of_other_formulas": [{"formula": "Y2In", "space_group": "P6_3/mmc", "share_of_atoms": 0.75, "formation_energy_eV_per_atom": -0.495, "structure_is_from": "the Materials Project"}, {"formula": "Zr", "share_of_atoms": 0.25}], "energy_above_that_mixture_meV_per_atom": 116}, "run_times": {"relaxation_and_ground_state": ["The learned potential PET-MAD, first guess at the structure, which DFT may not use (4 atoms): 7 s on 4 vCPUs (AMD EPYC).", "r²SCAN single point, 8 runs: from 4 s (4 atoms, 288 k-points, light settings) to 33 s (8 atoms, 144 k-points, spin-polarised, light settings) on 4 vCPUs (Intel Xeon), summing to 2.2 min.", "r²SCAN single point (8 atoms, 980 k-points, spin-polarised): 26 s on 16 vCPUs (Intel Xeon).", "r²SCAN relaxation (4 atoms, 360 k-points, spin-polarised, 5 steps): 31 s on 4 vCPUs (Intel Xeon).", "r²SCAN relaxation, 2 runs (4 atoms, spin-polarised, 4 steps): 16 s (1,960 k-points) and 23 s (2,016 k-points) on 16 vCPUs (Intel Xeon).", "r²SCAN single point (8 atoms, 144 k-points, spin-polarised, light settings): 53 s on 4 vCPUs (Intel Xeon).", "r²SCAN single point with band energies (8 atoms, 980 k-points, bands at 121 k-points, spin-polarised): 22 s on 16 vCPUs (Intel Xeon).", "Together these used 38 vCPU-minutes."]}}